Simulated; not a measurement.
{"formula": "La3Au4Zn2", "space_group": "C2/m", "property": "relaxed structure and formation energy", "method": {"name": "r²SCAN", "program": "our DFT code", "known_error": "On alloys and other crystals with few anions or none in our tests, it missed measured formation enthalpies by 0.05 eV per atom and volumes by 1.5% on average. Its competing phases and elements may have used any of our builds. Put on one zero, their energies agreed within 0.13 meV per atom in nine of ten, but about one magnetic run in fifty ended in another state."}, "notes": ["A learned potential took the relaxation's first steps, and DFT finished it. No distortion of lower symmetry was looked for, except any that an order of spins or orbitals brings, so the crystal may be unstable against one.", "The values with spin–orbit coupling rest on a further run, with no atom moved. All the others leave it out. In our tests on six compounds, our DFT code and VASP differed by 0.01 eV per atom on average in the coupling's effect on the formation energy.", "The hull is built from a list of measured and predicted phases of these elements, in the same method. Most of those were relaxed by a learned potential and then loosely by DFT, which in a few left the potential's cell as it was.", "In our tests the cohesive energies of 22 transition metals missed by 0.4 eV per atom on average, and a compound carries its elements' errors in proportion.", "The states at the Fermi level are averaged over about 0.1 eV.", "A label such as La1 counts that element's sites, in the structure's order.", "The formation energy is relative to double hcp La, fcc Au and hcp Zn."], "caution": "Some of these results are doubtful; see the notes after them.", "structure": {"cell": {"a": 11.112, "b": 4.624, "c": 8.926, "beta": 112.37}, "sites": [["La", "2a", 0, 0, 0], ["La", "4i", 0.3413, 0, 0.3269], ["Au", "4i", 0.0688, 0, 0.3909], ["Au", "4i", 0.285, 0, 0.9337], ["Zn", "4i", 0.3766, 0, 0.7054]], "relaxed_in": "r²SCAN", "before_relaxation": {"source": "a calculated one from the Open Quantum Materials Database", "space_group": "C2/m", "cell": {"a": 11.107, "b": 4.682, "c": 8.969, "beta": 113.56}, "sites": [["La", "2a", 0, 0, 0], ["La", "4i", 0.3423, 0, 0.3248], ["Au", "4i", 0.0707, 0, 0.3932], ["Au", "4i", 0.2847, 0, 0.9343], ["Zn", "4i", 0.3727, 0, 0.7018]]}}, "values": {"formation_energy_eV_per_atom": -0.799, "energy_above_hull_meV_per_atom": 0, "cohesive_energy_eV_per_atom": 3.96, "band_gap_eV": 0.0, "states_at_fermi_level_per_eV_per_atom": 0.7, "unenhanced_sommerfeld_coefficient_mJ_per_K2_per_mol_of_atoms": 1.64, "density_g_per_cm3": 10.46, "volume_Å3_per_atom": 23.56, "magnetic_order": "none", "formation_energy_with_spin_orbit_eV_per_atom": -0.822, "band_gap_with_spin_orbit_eV": 0.0, "states_at_fermi_level_with_spin_orbit_per_eV_per_atom": 0.68, "dimensions_of_bonding": 3, "is_polar": false, "nearest_neighbours_Å": {"Au–Zn": 2.6, "La–Au": 3.2}, "neighbours": {"La1": "8 Au (4 at 3.21, 2 at 3.28 and 2 at 3.44 Å), 4 Zn at 3.38 Å and 2 La at 3.80 Å", "La2": "8 Au at 3.20 to 3.32 Å, 4 Zn (1 at 3.25, 1 at 3.26 and 2 at 3.28 Å) and 2 La at 3.70 and 3.80 Å", "Au1": "2 Zn at 2.62 Å (124° apart), 1 Au at 2.90 Å and 6 La (3 at 3.28, 1 at 3.29 and 2 at 3.31 Å)", "Au2": "1 Zn at 2.60 Å, 2 Au at 2.84 Å and 6 La at 3.20 to 3.44 Å", "Zn": "3 Au (1 at 2.60 and 2 at 2.62 Å) and 6 La at 3.25 to 3.38 Å"}, "lowest_mixture_of_other_formulas": [{"formula": "La2Au3Zn", "space_group": "Fmmm", "share_of_atoms": 0.667, "formation_energy_eV_per_atom": -0.825, "structure_is_from": "OQMD"}, {"formula": "LaAuZn", "space_group": "Pnma", "share_of_atoms": 0.333, "formation_energy_eV_per_atom": -0.725, "structure_is_by_analogy": true}], "energy_above_that_mixture_meV_per_atom": -7}, "notes_on_the_results": {"notes": ["Learned potentials relaxed some other structures of this formula and put them higher, and DFT didn't calculate them, so one may still be lower. The nearest is in space group Amm2, and is estimated to lie about 30 meV per atom higher.", "The relaxed crystal is itself among the listed phases, one from OQMD.", "No lower state came from starting with parallel or opposed spins."]}, "run_times": {"relaxation_and_ground_state": ["The learned potential PET-MAD, first guess at the structure, which DFT may not use (9 atoms): 8 s on 4 vCPUs (Intel Xeon).", "Our DFT code, r²SCAN single point, 3 runs (9 atoms): from 15 s (192 k-points, light settings) to 19 s (50 k-points, spin-polarised) on 4 vCPUs (AMD EPYC), summing to 50 s.", "Our DFT code, r²SCAN single point, 9 runs: from 10 s (9 atoms, 180 k-points, spin-polarised, light settings) to 28 s (18 atoms, 90 k-points, spin-polarised, light settings) on 16 vCPUs (AMD EPYC), summing to 2.4 min.", "Our DFT code, r²SCAN relaxation, 2 runs (9 atoms): 15 s (192 k-points, 6 steps) and 22 s (480 k-points, 4 steps) on 16 vCPUs (AMD EPYC).", "Our DFT code, r²SCAN single point with band energies (9 atoms, 240 k-points, bands at 298 k-points): 18 s on 16 vCPUs (AMD EPYC).", "Our DFT code, r²SCAN single point with density of states (9 atoms, 98 k-points, 784-point k-mesh for the density of states): 14 s on 16 vCPUs (AMD EPYC).", "Our DFT code, r²SCAN+SOC single point with density of states (9 atoms, 98 k-points, 784-point k-mesh for the density of states): 45 s on 16 vCPUs (AMD EPYC).", "Together these used 72 vCPU-minutes."]}}